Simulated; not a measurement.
{"formula": "Na2CuP2O7", "space_group": "C2/c", "property": "band gap and magnetic moments under pressure", "method": {"name": "r²SCAN, from cells of slightly less and more volume with the shape and atoms relaxed, at 0 K", "program": "dft", "known_error": "In our tests of r²SCAN on nine mostly stiff crystals without moments, the gap's dE/d ln V was on average 1.0 eV from the measured one and its dE/dP 7 meV per GPa, though a soft crystal's error per GPa can be many times that, and those tests say nothing of a magnet's slopes."}, "notes": ["The remaining notes are on the crystal's structure and ground state.", "r²SCAN can choose the wrong magnetic order, or give one to a crystal that really has none."], "caution": "Some of these results are doubtful; see the notes after them.", "values": {"gap_slope_with_pressure_meV_per_GPa": 6.8, "gap_slope_with_log_volume_eV": -0.32, "least_direct_gap_slope_with_log_volume_eV": -0.29, "log_moment_slope_with_log_volume": -0.01, "hydrostatic_bulk_modulus_GPa": 46.7}, "structure": {"cell": {"a": 14.594, "b": 5.749, "c": 7.984, "beta": 114.61}, "sites": [["Na", "8f", 0.2289, 0.1397, 0.2984], ["Cu", "4a", 0, 0, 0], ["P", "8f", 0.1052, 0.342, 0.8443], ["O", "4e", 0, 0.5179, 0.25], ["O", "8f", 0.1015, 0.2159, 0.0101], ["O", "8f", 0.1086, 0.1687, 0.6996], ["O", "8f", 0.1892, 0.4848, 0.3985]], "relaxed_in": "r²SCAN", "starting_structure": "a measured one from the Crystallography Open Database"}, "ground_state": {"method": "r²SCAN", "program": "dft", "energy_above_hull_meV_per_atom": 0, "band_gap_eV": 1.99, "magnetic_order": "antiferromagnetic"}, "notes_on_the_results": {"notes": ["With 2% less and more volume (steps of 0.02 in ln V), and the shape and atoms relaxed, in the same magnetic order, the pressure changes by +0.98 and −0.89 GPa, which is a bulk modulus of 46.7 GPa. Each 1% of volume changes a by 0.32%, b by 0.34% and c by 0.47%, and the angles too.", "The r²SCAN gap changes by +6 meV when squeezed and by −6 meV when stretched, so dE/d ln V is −0.32 eV and dE/dP is 6.8 meV per GPa.", "The least direct gap changes by +6 meV when squeezed and by −6 meV when stretched, so its dE/d ln V is −0.29 eV and its dE/dP is 6.1 meV per GPa.", "The integral of the spin density's size, which is 0.09 μB per atom, changes by +0.02% when squeezed and by −0.02% when stretched, so d ln m/d ln V is −0.01.", "A slope of under 1 eV in the volume is within the method's error, so even its sign is unsure.", "The remaining notes are on the crystal's structure and ground state.", "Without a U, the gap in r²SCAN of a compound with moments on an open d shell can be several times too narrow."]}, "run_times": {"this_property": ["r²SCAN relaxation in a fixed cell, 7 runs (24 atoms, 135 k-points, spin-polarised): from 37 s (2 steps) to 1.8 min (5 steps) on 16 vCPUs (AMD EPYC), summing to 8.8 min.", "r²SCAN single point with band energies, 3 runs (24 atoms, 135 k-points, spin-polarised): from 29 s (bands at 41 k-points) to 41 s (bands at 87 k-points) on 16 vCPUs (AMD EPYC), summing to 1.9 min.", "Together these used 2.8 vCPU-hours."]}}